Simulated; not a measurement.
{"material": "amorphous Si₀.₆P₀.₄O₂.₂ on monolayer WS₂", "family": "amorphous insulators on monolayer channels", "design": {"channel": "WS2", "host": "Si", "guest": "P", "share": 0.4, "nitrogen": 0}, "what": "one periodic stack of amorphous Si₀.₆P₀.₄O₂.₂ and monolayer WS₂, with two interfaces", "formula": "W12H8O92P16S24Si24", "method": "A stack is periodic, with one perfect trigonal prismatic sheet of 12 formula units between the two faces of a film of the insulator. The film was melted and quenched alone by the learned potential PET-MAD, with every mass set to 25 u, and four hydrogens on each face, which extra anions balance (two H₂O in an oxide). Restraints kept it within 21 Å, the anions apart, and each hydrogen on an anion near its face. That potential, with D3's dispersion, laid the sheet on the film and set the stack's height. Then r²SCAN+rVV10 relaxed its atoms for up to about eight steps at Γ, and r²SCAN at one other k-point lined up the sheet and the film's middle by the potentials at their atoms. The insulator's edges are medians over 6 cells of the glass alone, which PET-MAD quenched and r²SCAN relaxed. They are from PBE0 with 1/ε∞ of exact exchange, in one snapshot of PET-MAD's zero-point and 300 K vibrations. The sheet is cut from the 2H crystal, as r²SCAN+rVV10 relaxes that. Its edges are the free sheet's in HSE06, each moved as spin–orbit coupling moves r²SCAN's. The code is our DFT code, but for the crystal, the spin–orbit shifts and the glass's ε∞, which are VASP's.", "check_against_measurements": {"summary": "This method failed its check, against 20 barriers for holes by photoemission on MoS₂ and WS₂ of one or more layers. A change of insulator was 1.31 eV off (root mean square), where 0.5 was allowed and predicting no change gives 1.28. The values were 1.0 eV off, and the worst, one each of TiO₂ and ZnO, 2.5 eV. Three changes of channel on silica were 0.95 eV off, against 0.57. Six conduction edges by internal photoemission were from 0.4 eV too low to 1.4 eV too high. These figures are from before hydrogen was tethered to the anions in the melt. The channel's gap, which the barrier for electrons subtracts, is unchecked, as are the density, the permittivity and the bonds.", "properties": {}}, "caveats": ["The barriers rest on the dipoles of the film's faces, which the potential and the assumed amount of hydrogen set, and the standard errors leave that out. The potential feels no long-range field, and nothing keeps a film unpolarised. So a stack's barriers are for the film's middle, between faces whose own can differ by 2 eV. An insulator that is grown on a sheet may meet it quite differently, and its screening of the sheet's gap isn't included.", "A stack has a gap if r²SCAN gives it over 0.3 eV at its one k-point. The others are averaged in, and the mean is unsound if they are the majority.", "By our own rule, a cell is partly crystallised if its cations' strongest Bragg peak is over half a perfect crystal's. Glassy ones have 0.15 to 0.4 of it, and some lie between.", "The hybrid's gaps of these glasses can miss those of real films by about 2 eV either way. Silica's is 9.9 eV against a measured 8.9 (Afanas'ev and Stesmans, 2000).", "The quick quench leaves defects in some films, such as molecules of water, or silicon with under four anions."], "against_photoemission": "This very pair wasn't compared. In the check's SiO₂ on monolayer WS₂, the barrier for holes is 0.97 eV above one group's measured value. In the check's SiO₂ on multilayer WS₂, the insulator's conduction edge over the channel's valence edge is 0.59 eV above one group's measured value, and the barrier for holes is 0.85 eV above one group's measured value. This design may miss by another amount.", "this_stack": {"electron_barrier_ev": 0.519, "hole_barrier_ev": 7.149, "r2scan_gap_at_one_k_point_ev": 2.241}, "mean_of_all_stacks": {"electron_barrier_ev": 2.671, "hole_barrier_ev": 4.995, "percent_with_a_gap": 56.25}, "partly_crystallised": false, "strongest_bragg_peak_of_the_cations": 0.177, "closest_pair_across_without_hydrogen": {"atoms": "S–O", "angstrom": 2.97}, "hydrogens_on_no_anion": 0, "oxygens_with_two_or_more_hydrogens": 0, "silicons_with_under_four_anions": 0, "quench_ps": 14.1, "structure_from_learned_potential": {"lattice_angstrom": [[10.97, 0.0, 0.0], [-5.485, 9.5, 0.0], [0.0, 0.0, 27.825]], "sites_fractional": [["W", 0.158, 0.6469, 0.0594], ["S", 0.8253, 0.3142, 0.0021], ["S", 0.827, 0.3149, 0.1146], ["W", 0.3264, 0.9813, 0.0596], ["S", 0.993, 0.6477, 0.0028], ["S", 0.9919, 0.6475, 0.1154], ["W", 0.1595, 0.1478, 0.0588], ["S", 0.8258, 0.8142, 0.0026], ["S", 0.8262, 0.8148, 0.1144], ["W", 0.3259, 0.4808, 0.0589], ["S", 0.9928, 0.1469, 0.0023], ["S", 0.9927, 0.1485, 0.1147], ["W", 0.4924, 0.8144, 0.0596], ["S", 0.1597, 0.4819, 0.0025], ["S", 0.1574, 0.4791, 0.1138], ["W", 0.4932, 0.3142, 0.059], ["S", 0.16, 0.9806, 0.0031], ["S", 0.1587, 0.9811, 0.1152], ["W", 0.6591, 0.6475, 0.0589], ["S", 0.3263, 0.3144, 0.0027], ["S", 0.326, 0.3146, 0.1149], ["W", 0.826, 0.9811, 0.0587], ["S", 0.4925, 0.6485, 0.0031], ["S", 0.4921, 0.6474, 0.1154], ["W", 0.6593, 0.1483, 0.0589], ["S", 0.3246, 0.8132, 0.0045], ["S", 0.3252, 0.814, 0.1156], ["W", 0.8254, 0.4805, 0.0587], ["S", 0.4919, 0.1468, 0.0028], ["S", 0.4932, 0.1483, 0.1156], ["W", 0.9923, 0.8139, 0.0588], ["S", 0.659, 0.4813, 0.0026], ["S", 0.6596, 0.4818, 0.1152], ["W", 0.9917, 0.3136, 0.0581], ["S", 0.6583, 0.9804, 0.003], ["S", 0.6602, 0.9818, 0.1153], ["O", 0.4681, 0.4113, 0.2631], ["Si", 0.7824, 0.4179, 0.8298], ["O", 0.9599, 0.5147, 0.3388], ["O", 0.7133, 0.3523, 0.2965], ["Si", 0.5999, 0.4795, 0.5707], ["Si", 0.1158, 0.9194, 0.3879], ["O", 0.7672, 0.5484, 0.5661], ["O", 0.4347, 0.2848, 0.3454], ["O", 0.2282, 0.6969, 0.3313], ["O", 0.1717, 0.7756, 0.6541], ["O", 0.6791, 0.7517, 0.3759], ["O", 0.3514, 0.7102, 0.6707], ["O", 0.953, 0.7973, 0.6661], ["O", 0.1597, 0.1807, 0.508], ["O", 0.6489, 0.3922, 0.7969], ["O", 0.8989, 0.5849, 0.8256], ["O", 0.928, 0.5566, 0.6545], ["O", 0.8396, 0.7759, 0.3018], ["Si", 0.1933, 0.2759, 0.6535], ["O", 0.1361, 0.289, 0.7776], ["O", 0.1457, 0.9964, 0.3362], ["O", 0.9498, 0.7974, 0.3876], ["O", 0.4549, 0.9155, 0.4834], ["P", 0.2366, 0.5204, 0.2352], ["Si", 0.4738, 0.2875, 0.6584], ["O", 0.4342, 0.7031, 0.5101], ["Si", 0.4637, 0.0631, 0.4982], ["Si", 0.437, 0.0371, 0.2682], ["O", 0.4008, 0.8891, 0.9079], ["Si", 0.4451, 0.9003, 0.8525], ["O", 0.8538, 0.335, 0.804], ["O", 0.3298, 0.3731, 0.8386], ["O", 0.0975, 0.5178, 0.701], ["Si", 0.617, 0.8523, 0.3926], ["Si", 0.2621, 0.5586, 0.6984], ["O", 0.3912, 0.1555, 0.2656], ["O", 0.2368, 0.8746, 0.3942], ["P", 0.2938, 0.7596, 0.6281], ["O", 0.3624, 0.9671, 0.8214], ["O", 0.227, 0.2348, 0.2896], ["O", 0.5506, 0.4218, 0.6233], ["P", 0.9191, 0.6234, 0.543], ["Si", 0.0193, 0.1574, 0.7456], ["O", 0.8459, 0.3411, 0.4774], ["O", 0.1193, 0.7542, 0.8719], ["O", 0.0036, 0.998, 0.2593], ["Si", 0.3344, 0.839, 0.3581], ["O", 0.048, 0.8192, 0.7909], ["O", 0.7647, 0.95, 0.284], ["O", 0.068, 0.2267, 0.8662], ["P", 0.5584, 0.8638, 0.4983], ["P", 0.4102, 0.0462, 0.6002], ["P", 0.7494, 0.2539, 0.2656], ["O", 0.4958, 0.538, 0.4732], ["O", 0.8237, 0.2079, 0.3049], ["O", 0.02, 0.3178, 0.5273], ["P", 0.0285, 0.9448, 0.8111], ["O", 0.2668, 0.0158, 0.5922], ["O", 0.9338, 0.6927, 0.4974], ["O", 0.3587, 0.9275, 0.2256], ["O", 0.0106, 0.7251, 0.5852], ["O", 0.5162, 0.3616, 0.5298], ["O", 0.9829, 0.1115, 0.3388], ["O", 0.7869, 0.8098, 0.2148], ["O", 0.4203, 0.1917, 0.8685], ["O", 0.63, 0.8525, 0.452], ["O", 0.7367, 0.376, 0.8846], ["O", 0.0503, 0.6701, 0.2607], ["O", 0.611, 0.0045, 0.8447], ["P", 0.0108, 0.721, 0.6421], ["O", 0.1492, 0.2572, 0.5975], ["O", 0.419, 0.9153, 0.6219], ["O", 0.1913, 0.3756, 0.2095], ["O", 0.1279, 0.4764, 0.2787], ["O", 0.3157, 0.5862, 0.7528], ["P", 0.3457, 0.0983, 0.8278], ["Si", 0.0891, 0.5905, 0.3016], ["O", 0.8353, 0.3195, 0.2233], ["Si", 0.8032, 0.7209, 0.3573], ["O", 0.1845, 0.0507, 0.8305], ["O", 0.6066, 0.1177, 0.2557], ["O", 0.5091, 0.0924, 0.5551], ["O", 0.8453, 0.355, 0.709], ["Si", 0.8235, 0.0714, 0.3259], ["O", 0.2955, 0.4509, 0.5329], ["Si", 0.7149, 0.3216, 0.4441], ["O", 0.5825, 0.1771, 0.4635], ["P", 0.4402, 0.5702, 0.5197], ["O", 0.9184, 0.9046, 0.8465], ["O", 0.3851, 0.5797, 0.2559], ["O", 0.371, 0.2758, 0.4484], ["O", 0.1322, 0.0307, 0.4296], ["O", 0.6507, 0.9291, 0.539], ["O", 0.5491, 0.3373, 0.7094], ["O", 0.7451, 0.5544, 0.3569], ["O", 0.7223, 0.0093, 0.3723], ["O", 0.1825, 0.4793, 0.8351], ["O", 0.0169, 0.0144, 0.7636], ["O", 0.417, 0.9677, 0.3209], ["P", 0.96, 0.4353, 0.6703], ["O", 0.8652, 0.1431, 0.7502], ["Si", 0.5122, 0.3953, 0.472], ["Si", 0.2391, 0.1313, 0.4697], ["O", 0.222, 0.622, 0.2038], ["O", 0.9667, 0.3515, 0.6312], ["Si", 0.2611, 0.6197, 0.8023], ["O", 0.3131, 0.0492, 0.4929], ["O", 0.1369, 0.6577, 0.7903], ["O", 0.4561, 0.8129, 0.3829], ["O", 0.96, 0.5038, 0.5443], ["O", 0.7509, 0.3265, 0.3886], ["O", 0.5009, 0.1629, 0.6378], ["O", 0.3086, 0.2277, 0.6616], ["O", 0.5473, 0.5963, 0.5603], ["O", 0.2756, 0.4413, 0.6692], ["O", 0.6642, 0.4372, 0.4517], ["Si", 0.1508, 0.2944, 0.542], ["P", 0.8438, 0.8758, 0.2607], ["P", 0.3966, 0.2844, 0.2946], ["O", 0.2481, 0.6702, 0.5858], ["O", 0.6288, 0.1708, 0.7529], ["Si", 0.0944, 0.0882, 0.3068], ["Si", 0.5566, 0.2689, 0.7592], ["O", 0.3919, 0.7474, 0.8283], ["O", 0.1094, 0.5245, 0.4688], ["P", 0.9957, 0.4305, 0.5004], ["Si", 0.792, 0.44, 0.3451], ["P", 0.0542, 0.7041, 0.8248], ["O", 0.3931, 0.1721, 0.7774], ["Si", 0.7995, 0.2445, 0.7549], ["O", 0.0655, 0.1861, 0.6902], ["P", 0.171, 0.3302, 0.8334], ["H", 0.4245, 0.5086, 0.2599], ["H", 0.3018, 0.8262, 0.2286], ["H", 0.2039, 0.3118, 0.2306], ["H", 0.0765, 0.653, 0.229], ["H", 0.3522, 0.3114, 0.8577], ["H", 0.6374, 0.309, 0.8893], ["H", 0.2994, 0.8389, 0.9121], ["H", 0.6785, 0.9779, 0.8548]]}, "structure_after_r2scan": {"lattice_angstrom": [[10.97, 0.0, 0.0], [-5.485, 9.5, 0.0], [0.0, 0.0, 27.825]], "sites_fractional": [["W", 0.1291, 0.6136, 0.0554], ["S", 0.7968, 0.2807, 0.9988], ["S", 0.7972, 0.2814, 0.1114], ["W", 0.2974, 0.9493, 0.0553], ["S", 0.9636, 0.6142, 0.9986], ["S", 0.9633, 0.6147, 0.1117], ["W", 0.1306, 0.1149, 0.0552], ["S", 0.7975, 0.7818, 0.9985], ["S", 0.7978, 0.7807, 0.111], ["W", 0.297, 0.4485, 0.0554], ["S", 0.9639, 0.1146, 0.9988], ["S", 0.9643, 0.1151, 0.1119], ["W", 0.4646, 0.7816, 0.0555], ["S", 0.1303, 0.4479, 0.9987], ["S", 0.1296, 0.4479, 0.1116], ["W", 0.4641, 0.2817, 0.0553], ["S", 0.131, 0.9488, 0.9986], ["S", 0.1302, 0.9481, 0.1116], ["W", 0.6306, 0.6148, 0.0549], ["S", 0.2973, 0.282, 0.9988], ["S", 0.2973, 0.2815, 0.1116], ["W", 0.7979, 0.9481, 0.0554], ["S", 0.4635, 0.615, 0.9988], ["S", 0.4644, 0.6149, 0.1118], ["W", 0.6306, 0.1147, 0.0554], ["S", 0.2957, 0.7803, 1.0], ["S", 0.2969, 0.7819, 0.1114], ["W", 0.7971, 0.448, 0.0551], ["S", 0.4644, 0.1157, 0.999], ["S", 0.4642, 0.1153, 0.1119], ["W", 0.9642, 0.7814, 0.0548], ["S", 0.6303, 0.4478, 0.9986], ["S", 0.6309, 0.4486, 0.1116], ["W", 0.9638, 0.2812, 0.0552], ["S", 0.632, 0.9483, 0.9993], ["S", 0.6311, 0.9482, 0.112], ["O", 0.4808, 0.4177, 0.2774], ["Si", 0.7961, 0.4302, 0.8295], ["O", 0.9619, 0.5158, 0.338], ["O", 0.7124, 0.3538, 0.2965], ["Si", 0.5997, 0.4894, 0.5725], ["Si", 0.1189, 0.9239, 0.3868], ["O", 0.7682, 0.5662, 0.5691], ["O", 0.4168, 0.2556, 0.3519], ["O", 0.2276, 0.7043, 0.3309], ["O", 0.1771, 0.7827, 0.6548], ["O", 0.6818, 0.7546, 0.3782], ["O", 0.3584, 0.719, 0.6704], ["O", 0.9593, 0.807, 0.6657], ["O", 0.1584, 0.1865, 0.507], ["O", 0.6576, 0.3973, 0.7978], ["O", 0.9109, 0.5953, 0.8197], ["O", 0.9347, 0.5655, 0.6578], ["O", 0.8432, 0.7835, 0.3035], ["Si", 0.1993, 0.2857, 0.6534], ["O", 0.1487, 0.3066, 0.7741], ["O", 0.1413, 0.9925, 0.3341], ["O", 0.9526, 0.8013, 0.3892], ["O", 0.4522, 0.9202, 0.4835], ["P", 0.2711, 0.546, 0.2441], ["Si", 0.4775, 0.2946, 0.6598], ["O", 0.4329, 0.7082, 0.509], ["Si", 0.4626, 0.0686, 0.4976], ["Si", 0.4428, 0.0405, 0.2678], ["O", 0.4489, 0.9174, 0.9102], ["Si", 0.4655, 0.9145, 0.854], ["O", 0.863, 0.3425, 0.8038], ["O", 0.336, 0.378, 0.8361], ["O", 0.1072, 0.527, 0.7026], ["Si", 0.618, 0.8556, 0.3923], ["Si", 0.2724, 0.5689, 0.6996], ["O", 0.4, 0.1616, 0.2671], ["O", 0.242, 0.8826, 0.3941], ["P", 0.2989, 0.7673, 0.6283], ["O", 0.3741, 0.9763, 0.8248], ["O", 0.2305, 0.2342, 0.2904], ["O", 0.552, 0.4303, 0.625], ["P", 0.9173, 0.6292, 0.5445], ["Si", 0.0299, 0.1683, 0.7452], ["O", 0.8485, 0.3438, 0.4761], ["O", 0.1266, 0.7626, 0.8703], ["O", 0.0001, 0.0009, 0.2584], ["Si", 0.3379, 0.845, 0.3573], ["O", 0.0619, 0.8321, 0.7888], ["O", 0.7626, 0.952, 0.2849], ["O", 0.0702, 0.2316, 0.8605], ["P", 0.5573, 0.87, 0.4979], ["P", 0.4122, 0.0545, 0.6], ["P", 0.7533, 0.258, 0.2655], ["O", 0.5043, 0.5482, 0.4743], ["O", 0.8249, 0.2121, 0.3063], ["O", 0.0193, 0.3238, 0.5284], ["P", 0.0414, 0.9554, 0.8104], ["O", 0.2681, 0.0235, 0.5932], ["O", 0.9347, 0.7002, 0.4991], ["O", 0.3542, 0.928, 0.2279], ["O", 0.0161, 0.7265, 0.5862], ["O", 0.5213, 0.3712, 0.5313], ["O", 0.9843, 0.1136, 0.3386], ["O", 0.7795, 0.8053, 0.2166], ["O", 0.4298, 0.2041, 0.8698], ["O", 0.6306, 0.8606, 0.4523], ["O", 0.7672, 0.4021, 0.8853], ["O", 0.0411, 0.672, 0.2623], ["O", 0.6277, 0.0159, 0.8385], ["P", 0.0161, 0.7278, 0.6431], ["O", 0.1593, 0.2693, 0.5969], ["O", 0.4221, 0.9238, 0.6217], ["O", 0.2449, 0.4178, 0.212], ["O", 0.135, 0.4849, 0.2781], ["O", 0.3309, 0.6017, 0.7533], ["P", 0.3561, 0.1064, 0.8303], ["Si", 0.0909, 0.5953, 0.3003], ["O", 0.8446, 0.3268, 0.2249], ["Si", 0.8064, 0.7255, 0.3581], ["O", 0.1943, 0.0571, 0.832], ["O", 0.6125, 0.121, 0.2551], ["O", 0.5088, 0.0989, 0.5546], ["O", 0.8552, 0.3582, 0.7088], ["Si", 0.8248, 0.0749, 0.326], ["O", 0.2951, 0.4565, 0.5302], ["Si", 0.7165, 0.3258, 0.4433], ["O", 0.584, 0.1821, 0.4636], ["P", 0.4407, 0.5771, 0.5193], ["O", 0.9257, 0.9125, 0.8435], ["O", 0.3985, 0.588, 0.2774], ["O", 0.3748, 0.2861, 0.4502], ["O", 0.1371, 0.0399, 0.4276], ["O", 0.6471, 0.9337, 0.5394], ["O", 0.5539, 0.3411, 0.7105], ["O", 0.7485, 0.5585, 0.3575], ["O", 0.725, 0.0131, 0.3731], ["O", 0.1929, 0.49, 0.8342], ["O", 0.0377, 0.0309, 0.7629], ["O", 0.4274, 0.9752, 0.3216], ["P", 0.9708, 0.4449, 0.6716], ["O", 0.8741, 0.1487, 0.751], ["Si", 0.5175, 0.4036, 0.4732], ["Si", 0.2401, 0.1389, 0.4685], ["O", 0.2785, 0.6628, 0.2152], ["O", 0.9828, 0.3699, 0.6305], ["Si", 0.2748, 0.6338, 0.8032], ["O", 0.3129, 0.0569, 0.493], ["O", 0.1524, 0.6718, 0.7887], ["O", 0.4564, 0.8146, 0.3833], ["O", 0.9445, 0.5001, 0.5454], ["O", 0.7516, 0.331, 0.3882], ["O", 0.5046, 0.1717, 0.6371], ["O", 0.3122, 0.2345, 0.6625], ["O", 0.5417, 0.6018, 0.562], ["O", 0.2839, 0.4512, 0.6696], ["O", 0.6694, 0.4433, 0.4535], ["Si", 0.1518, 0.3009, 0.5413], ["P", 0.8407, 0.8775, 0.2611], ["P", 0.3968, 0.2776, 0.3007], ["O", 0.2526, 0.678, 0.5859], ["O", 0.6372, 0.1773, 0.7522], ["Si", 0.0934, 0.0887, 0.3055], ["Si", 0.564, 0.2737, 0.7606], ["O", 0.4026, 0.7582, 0.8309], ["O", 0.1103, 0.5379, 0.4732], ["P", 0.9929, 0.4357, 0.5018], ["Si", 0.7946, 0.4443, 0.3439], ["P", 0.0658, 0.7153, 0.8228], ["O", 0.4014, 0.1764, 0.7787], ["Si", 0.8071, 0.2491, 0.7558], ["O", 0.0689, 0.1954, 0.6889], ["P", 0.1792, 0.3405, 0.8309], ["H", 0.4379, 0.5171, 0.2778], ["H", 0.3419, 0.8328, 0.2237], ["H", 0.2424, 0.3409, 0.2302], ["H", 0.088, 0.6954, 0.2316], ["H", 0.3599, 0.3248, 0.8589], ["H", 0.6746, 0.3406, 0.8983], ["H", 0.3644, 0.8552, 0.9284], ["H", 0.7, 0.0177, 0.8588]]}, "definitions": "The barrier for holes is the channel's valence edge less the insulator's, and that for electrons is the insulator's conduction edge less the channel's. By our own rule, the glass's valence edge passes over one filled level for every 20 anions, which in oxides usually puts it 0.2 to 0.7 eV under the highest, and with nitrogen can put it further. Its conduction edge passes over up to as many empty levels that are spread over fewer than ten atoms.", "run_times": ["r²SCAN and HSE06 on the channel in our DFT code, 2 runs (3 to 12 atoms): 22 to 28 s each on 16 vCPUs (AMD EPYC, Intel Xeon).", "melt, quench and vibrations of the glass with PET-MAD, 6 runs (112 atoms): 1,747 to 2,928 s each on 4 vCPUs (AMD EPYC).", "r²SCAN relaxation of the glass in our DFT code, 6 runs (112 atoms): 203 to 771 s each on 16 vCPUs (AMD EPYC, Intel Xeon).", "levels of the glass in our DFT code, once with HSE06 and twice with dielectric-dependent PBE0, 6 runs (112 atoms): 220 to 717 s each on 16 vCPUs (AMD EPYC, Intel Xeon).", "melt and quench of the film with PET-MAD, 16 runs (140 atoms): 918 to 2,385 s each on 4 vCPUs (AMD EPYC, Intel Xeon).", "relaxation of the sheet on the film with PET-MAD and D3, 16 runs (176 atoms): 372 to 1,249 s each on 4 vCPUs (AMD EPYC, Intel Xeon).", "r²SCAN+rVV10 relaxation of the stack in our DFT code, 16 runs (176 atoms): 63 to 156 s each on 16 vCPUs (AMD EPYC)."]}